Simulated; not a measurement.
{"formula": "Sr2NdSbO6", "space_group": "P2_1/c", "property": "band gap under pressure", "method": {"name": "r²SCAN, from cells of slightly less and more volume with the shape and atoms relaxed, at 0 K", "program": "our DFT code", "known_error": "In our tests of r²SCAN on nine mostly stiff crystals without moments, the gap's dE/d ln V was on average 1.0 eV from the measured one and its dE/dP 7 meV per GPa, though a soft crystal's error per GPa can be many times that; none of those tests used our PAW files with 4f in the core."}, "notes": ["With 4f held in the core, the band edges are those of the other electrons, and the real crystal may have a 4f level between them.", "The slopes leave out spin–orbit coupling, which can change them.", "The remaining notes are on the crystal's structure and ground state.", "Nd is calculated as trivalent, with its 4f electrons held in the core, so their moment and levels are left out. Its PAW file is pslibrary's, regenerated with an added f projector that was set by agreement with VASP.", "The gap in r²SCAN is usually too narrow, but the 4f levels that are left out, above all Pr's and Tb's, can really lie inside a wide gap, and make the real one narrower still.", "The ground state's values with spin–orbit coupling are our DFT code's without it, plus the changes that VASP finds in r²SCAN, since our DFT code can't add it with our PAW files that hold 4f electrons in the core."], "caution": "The crystal's structure or ground state is in some doubt; see the notes after the results.", "values": {"gap_slope_with_pressure_meV_per_GPa": 41.0, "gap_slope_with_log_volume_eV": -5.6, "least_direct_gap_slope_with_log_volume_eV": -6.25, "hydrostatic_bulk_modulus_GPa": 137}, "structure": {"cell": {"a": 5.883, "b": 6, "c": 10.21, "beta": 124.8}, "sites": [["Sr", "4e", 0.2612, 0.0418, 0.75], ["Nd", "2a", 0, 0, 0], ["Sb", "2d", 0.5, 0, 0.5], ["O", "4e", 0.1817, 0.0314, 0.2716], ["O", "4e", 0.2735, 0.6894, 0.045], ["O", "4e", 0.3669, 0.2281, 0.0513]], "relaxed_in": "r²SCAN", "starting_structure": "a calculated one from the Open Quantum Materials Database"}, "ground_state": {"method": "r²SCAN", "program": "our DFT code", "energy_above_hull_meV_per_atom": 0, "band_gap_eV": 4.51, "band_gap_with_spin_orbit_eV": 4.49, "magnetic_order_without_4f_moments": "none"}, "notes_on_the_results": {"notes": ["With 2% less and more volume (steps of 0.02 in ln V), and the shape and atoms relaxed, the pressure changes by +2.85 and −2.61 GPa, which is a bulk modulus of 137 GPa. Each 1% of volume changes a by 0.33%, b by 0.31% and c by 0.34%, and the angles too.", "The r²SCAN gap changes by +112 meV when squeezed and by −112 meV when stretched, so dE/d ln V is −5.60 eV and dE/dP is 41.0 meV per GPa.", "The least direct gap changes by +125 meV when squeezed and by −125 meV when stretched, so its dE/d ln V is −6.25 eV and its dE/dP is 45.8 meV per GPa.", "The remaining notes are on the crystal's structure and ground state.", "Learned potentials relaxed some other structures of this formula and put them higher, and DFT didn't calculate them, so one may still be lower."]}, "run_times": {"this_property": ["Our DFT code, r²SCAN relaxation in a fixed cell, 7 runs (20 atoms, 140 k-points): from 16 s (1 step) to 29 s (4 steps) on 16 vCPUs (AMD EPYC), summing to 2.8 min.", "Our DFT code, r²SCAN single point with band energies, 3 runs (20 atoms, 36 k-points): from 11 s (bands at 59 k-points) to 15 s (bands at 81 k-points) on 16 vCPUs (AMD EPYC), summing to 41 s.", "Together these used 56 vCPU-minutes."]}}